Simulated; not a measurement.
{"formula": "Pb2Cm2O7", "space_group": "Fd-3m", "property": "refractive index and optical absorption", "method": {"name": "r²SCAN by independent particles, moved to HSE06's gap, without excitons, local fields, phonons or spin–orbit coupling", "program": "dft", "known_error": "In our test on PbTe, whose gap spin–orbit coupling nearly closes, this method falsely made it a solar cell of 28% efficiency."}, "notes": ["Spin–orbit coupling, which is left out, may change the gap and this spectrum.", "The onsets share the error of HSE06's gap. We have no test on such magnets, and in our tests on four magnetic dioxides of actinides HSE06 missed the measured gap by 0.3 eV on average.", "The remaining notes are on the crystal's structure and ground state.", "Nearly all the compounds of Cm from which the hull is built are copies of like elements' compounds, so a missing competing phase is likelier than usual.", "The ground state's two gaps alone don't show whether spin–orbit coupling has inverted the bands.", "With spin–orbit coupling a gap in r²SCAN is usually too narrow, unless the bands are inverted, so it needn't be nearer the real one than the gap without.", "r²SCAN can choose the wrong magnetic order, or give one to a crystal that really has none."], "caution": "Some of these results are doubtful; see the notes after them.", "structure": {"origin_choice": 2, "cell": {"a": 10.855}, "sites": [["Pb", "16c", 0, 0, 0], ["Cm", "16d", 0.5, 0.5, 0.5], ["O", "8b", 0.375, 0.375, 0.375], ["O", "48f", 0.3431, 0.125, 0.125]], "relaxed_in": "r²SCAN", "starting_structure": "a guess, made by putting other elements into another crystal's structure, with its cell estimated from like compounds, by learned potentials and a fit to DFT's volumes"}, "values": {"refractive_index_at_long_wavelengths": 2.24, "electronic_permittivity": 5.0, "refractive_index_at_589_nm": 2.37, "abbe_number": null, "onset_of_direct_absorption_at_1_per_μm_eV": 2.29, "onset_above_band_gap_eV": 0.68, "onset_of_direct_absorption_at_10_per_μm_eV": 3.68, "direct_absorption_at_589_nm_per_μm": 0.35, "efficiency_of_an_ideal_solar_cell_0.5_μm_thick_by_direct_absorption_percent": 12.3}, "ground_state": {"method": "r²SCAN", "program": "dft", "energy_above_hull_meV_per_atom": 0, "magnetic_order": "antiferromagnetic"}, "notes_on_the_results": {"notes": ["Spin–orbit coupling takes much of r²SCAN's gap, so this spectrum, which lacks it, may be far from the real one.", "Every transition is moved up by 1.15 eV, which makes the least direct gap 1.85 eV, as in HSE06. The band gap in HSE06 is 1.61 eV, and without phonons nothing is absorbed between the two.", "The transition across r²SCAN's least direct gap, at Γ, is weak: its Kane energy 2|p|²/m is 0.06 eV, as a mean over polarisations. The first transition at that point whose mean Kane energy is 1 eV or more lies 1.56 eV higher.", "Direct absorption that is under 1 per μm, but can still matter in a thick piece, begins at the least direct gap of 1.85 eV.", "Some polarisation reaches 1 per μm at 2.29 eV, and at 2.48 eV all of them do, a spread of 0.20 eV.", "Up to 9 eV, the mean ε₂, smoothed by 0.1 eV, has peaks of 3.7 at 5.4 eV, 4.7 at 6.7 eV and 5.7 at 7.7 eV.", "Light of 589 nm lies above the direct gap, so the index there is the real part of a complex one, which we haven't tested and which can change fast with the wavelength. The mean index rises by 0.0917 from 656 to 486 nm, for an Abbe number of 14.9, which doesn't count, since the crystal absorbs at or near those wavelengths.", "Sunlight (AM1.5G) offers 25.0 mA/cm² above the band gap of 1.61 eV, of which a film 500 nm thick on a mirror, with no reflection at its front, absorbs 10.3 by direct transitions. With only the radiative loss of a perfect absorber with that gap, a film's efficiency would be 12.3%. That is as uncertain as the absorption near the edge.", "The shift exceeds the gap that it corrects, so the strength of the absorption near the edge is uncertain. Where that absorption is strong, the index is uncertain too, even at long wavelengths. In a magnet one shift for all transitions is crude, and those within an ion's own shell, which colour many such crystals, are missing. Its magnetic order, with its orbitals, has less symmetry than the given structure, and so adds to any difference between polarisations. Domains, or warmth, would average that part out. With Pb and Cm, spin–orbit coupling could lower the edge by anything from almost nothing to about 1.2 eV, and no value from this spectrum is corrected for that. If p, d or f levels of Pb and Cm form a band edge, spin–orbit coupling mixes them, which can brighten a weak or forbidden transition, though not one that parity forbids, and can shrink the spread between polarisations. r²SCAN misplaces the f levels of Cm, so the transitions from or to them are unreliable.", "The order of its spins splits polarisations that the given structure makes alike, so the spread of the onsets is unsure, and the birefringence may owe something to that order.", "The remaining notes are on the crystal's structure and ground state.", "At its size, the gap in r²SCAN is typically 20 to 40% too narrow, by our tests, and can be under half the real one."]}, "run_times": {"this_property": ["HSE06 single point with band energies (22 atoms, 3×3×3 k-mesh, bands at 5 k-points, spin-polarised): 4.1 min on 16 vCPUs (Intel Xeon).", "r²SCAN single point with independent-particle optics, 2 runs (22 atoms, 5×5×5 k-mesh, spin-polarised): 85 s (1 k-point for the optics, 77 empty bands) and 13 min (116 empty bands, k·p interpolation between the k-points) on 16 vCPUs (Intel Xeon).", "Together these used 5.0 vCPU-hours."]}}